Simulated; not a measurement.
{"formula": "NaCrGeS3", "space_group": "P2_1/m", "property": "refractive index and optical absorption", "method": {"name": "r²SCAN+rVV10 by independent particles, moved to HSE06's gap, without excitons, local fields, phonons or spin–orbit coupling", "program": "dft", "known_error": "We have no test on magnets, and in our tests on 54 other crystals with direct gaps over 1.2 eV, it missed the refractive index measured below the gap by 3% on average."}, "notes": ["In a magnet one shift for all transitions is crude, and those within an ion's own shell, which colour many such crystals, are missing. Local fields would lower the index and the absorption most for light polarised perpendicular to its layers. In our tests on four layered semiconductors, that index less the one within the layers was 0.2 to 0.6 too high, so a large birefringence may be half the real one, and a small one many times too small or of the wrong sign.", "HSE06 can open a false gap in a magnetic chalcogenide, pnictide or intermetallic compound of V, Cr, Fe, Co or Ni that is really a metal, or make a real gap far too wide: in one of our tests three times the measured one.", "The onsets share the error of HSE06's gap. In our tests on 44 magnetic insulators of 3d metals, HSE06 missed the measured gap, mostly an edge of absorption, by 0.7 eV on average, and was usually too wide.", "The remaining notes are on the crystal's structure and ground state.", "Without a U, the gap in r²SCAN+rVV10 of a compound with moments on an open d shell can be several times too narrow.", "r²SCAN+rVV10 can choose the wrong magnetic order, or give one to a crystal that really has none."], "values": {"refractive_index_at_long_wavelengths": 2.76, "electronic_permittivity": 7.61, "refractive_index_at_589_nm": 3.28, "refractive_index_at_589_nm_by_polarisation": {"at 27° from a": 2.75, "at 13° from c": 3.49, "along b": 3.53}, "birefringence_at_long_wavelengths": 0.4, "birefringence_at_589_nm": 0.784, "abbe_number": null, "onset_of_direct_absorption_at_1_per_μm_eV": 1.9, "onset_above_band_gap_eV": 0.12, "onset_of_direct_absorption_at_10_per_μm_eV": 2.3, "direct_absorption_at_589_nm_per_μm": 4.1, "efficiency_of_an_ideal_solar_cell_0.5_μm_thick_by_direct_absorption_percent": 22.7}, "structure": {"cell": {"a": 6.608, "b": 3.572, "c": 10.35, "beta": 103.25}, "sites": [["Na", "2e", 0.0533, 0.25, 0.1657], ["Cr", "2e", 0.5505, 0.25, 0.1447], ["Ge", "2e", 0.3651, 0.25, 0.5599], ["S", "2e", 0.2753, 0.25, 0.9462], ["S", "2e", 0.6197, 0.25, 0.7611], ["S", "2e", 0.8108, 0.25, 0.3557]], "relaxed_in": "r²SCAN+rVV10", "starting_structure": "a calculated one from the Open Quantum Materials Database"}, "ground_state": {"method": "r²SCAN+rVV10", "program": "dft", "energy_above_hull_meV_per_atom": 12, "magnetic_order": "antiferromagnetic"}, "notes_on_the_results": {"notes": ["Every transition is moved up by 0.51 eV, which makes the least direct gap 1.90 eV, as in HSE06. The band gap in HSE06 is 1.78 eV, and without phonons nothing is absorbed between the two.", "The transition across r²SCAN+rVV10's least direct gap is weak: its Kane energy 2|p|²/m is 0.82 eV, as a mean over polarisations. The first transition at that point whose mean Kane energy is 1 eV or more lies 0.96 eV higher.", "Some polarisation reaches 1 per μm at 1.90 eV, and at 2.40 eV all of them do, a spread of 0.50 eV. The first polarisation lies at 3° from c and the last nearly perpendicular to the bc plane, 87° apart.", "Up to 9 eV, the mean ε₂, smoothed by 0.1 eV, has peaks of 2.5 at 2.4 eV, 9.3 at 3.9 eV and 8.9 at 5.4 eV.", "Light of 589 nm lies above the direct gap, so the index there is the real part of a complex one, which we haven't tested and which can change fast with the wavelength. The mean index doesn't rise from 656 nm to 486, where it is 3.21 and 3.14, so it has no Abbe number.", "Sunlight (AM1.5G) offers 20.1 mA/cm² above the band gap of 1.78 eV, of which a film 500 nm thick on a mirror, with no reflection at its front, absorbs 16.7 by direct transitions. With only the radiative loss of a perfect absorber with that gap, a film's efficiency would be 22.7%."]}, "run_times": {"this_property": ["HSE06 single point with band energies (24 atoms, 18 k-points, bands at 9 k-points, spin-polarised): 70 s on 16 vCPUs (Intel Xeon).", "PBEsol+U single point (24 atoms, 8 k-points, spin-polarised): 7 s on 4 vCPUs (AMD EPYC).", "HSE06 single point (24 atoms, 18 k-points, spin-polarised): 47 s on 16 vCPUs (Intel Xeon).", "r²SCAN+rVV10 single point with independent-particle optics (24 atoms, 84 k-points, 42-point k-mesh for the optics, 222 bands, k·p interpolation between the k-points, spin-polarised): 2.4 min on 16 vCPUs (Intel Xeon).", "r²SCAN+rVV10 single point with independent-particle optics (24 atoms, 84 k-points, 1 k-point for the optics, 54 empty bands, spin-polarised): 70 s on 16 vCPUs (Intel Xeon).", "Together these used 89 vCPU-minutes."]}}